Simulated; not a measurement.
{"series": "Core levels after a step on hydroxylated hexagonal La₂O₃(0001), with 10.0 OH per nm²: HY replaces a surface OH with Y, releasing H₂O", "what_changes": "the molecule HY", "about": "These values are gathered from the members' own records, and the series may have further members that aren't given here. A pair of members is compared in the methods that have both. The methods disagree on it if two put it in opposite orders, each by more than any stated margin, and it's otherwise too close to tell if one is within that margin. Signs are counted likewise. A percentage is null where the mean size is within the margin. Agreement between methods doesn't show that they're right.", "quantities": [{"quantity": "O 1s binding energy from the clean face's vacuum level, in eV", "methods_and_checks": ["Plane-wave PAW DFT in VASP 6.6.1, as the difference of total energies with and without a core hole, corrected on a surface for the hole's periodic images. Each functional takes the same structure, which r²SCAN+rVV10 in our DFT code relaxed, mostly from a learned potential's proposal. Each element's binding energies are tied to one measured line, so the functionals' agreement on their size shows little, and it's their changes between members that test them. The runs have a frozen core, and on our test molecules r²SCAN's 2p shifts of Al, Si, P and S were on average 6 to 7% larger than all-electron PySCF's, by up to 0.6 eV, and some metals' were off by as large a share or more. A small shift whose initial- and final-state parts nearly cancel can be off by a larger one. A member with unlike atoms of an element gives the sort that its note names. Unless the quantity names an element, that atom can be of another element from one member to the next, as the one that binds comes first. Outside metals each face has its own zero, its vacuum level, so a change of binding energy between faces includes that of their potentials, and spectra wouldn't show it as it stands. Members can differ in their site and coverage, and their own records have the known errors."], "members": [{"member": "AcOH", "note": "1s of O in C2H3O2, bonded to C, and to 2 La of the surface; its own record has a doubt; its sort is unchecked against measurements. Its energy was slow to settle, as La₂O₃'s is without a hole too.", "r²SCAN": 535.64, "HSE06": 535.6, "PBEsol": 535.66}, {"member": "HCOOH", "note": "1s of O in CHO2, bonded to C, and to 2 La of the surface; its own record has a doubt; its sort is unchecked against measurements. Its energy was slow to settle, as La₂O₃'s is without a hole too.", "r²SCAN": 535.89, "HSE06": 535.85, "PBEsol": 535.91}, {"member": "H₂O₂", "note": "1s of O in HO2, bonded to O, and to 3 La of the surface; its own record has a doubt; its sort is unchecked against measurements. Its energy was slow to settle, as La₂O₃'s is without a hole too.", "r²SCAN": 535.2, "HSE06": 535.23, "PBEsol": 535.36}, {"member": "MeSO₃H", "note": "1s of O in CH3O3S, bonded to S, and to 2 La of the surface; its own record has a doubt; its sort is unchecked against measurements. Its energy was slow to settle, as La₂O₃'s is without a hole too.", "r²SCAN": 536.13, "HSE06": 536.13, "PBEsol": 536.12}], "agreement": {"margin": 0.1, "all methods": {"on_each_member's_sign": {"agree": 4, "disagree": 0}, "on_each_pair's_order": {"agree": 6, "disagree": 0}}, "HSE06 against r²SCAN": {"on_each_member's_sign": {"agree": 4, "disagree": 0}, "on_each_pair's_order": {"agree": 6, "disagree": 0}, "mean_difference": -0.0125, "mean_absolute_difference_as_percent_of_the_mean_size": 0.0, "mean_absolute_difference_in_changes_between_members_as_percent_of_their_mean_size": 8.2}, "PBEsol against r²SCAN": {"on_each_member's_sign": {"agree": 4, "disagree": 0}, "on_each_pair's_order": {"agree": 6, "disagree": 0}, "mean_difference": 0.0475, "mean_absolute_difference_as_percent_of_the_mean_size": 0.0, "mean_absolute_difference_in_changes_between_members_as_percent_of_their_mean_size": 16.8}}}, {"quantity": "C 1s binding energy from the clean face's vacuum level, in eV", "methods_and_checks": ["Plane-wave PAW DFT in VASP 6.6.1, as the difference of total energies with and without a core hole, corrected on a surface for the hole's periodic images. Each functional takes the same structure, which r²SCAN+rVV10 in our DFT code relaxed, mostly from a learned potential's proposal. Each element's binding energies are tied to one measured line, so the functionals' agreement on their size shows little, and it's their changes between members that test them. The runs have a frozen core, and on our test molecules r²SCAN's 2p shifts of Al, Si, P and S were on average 6 to 7% larger than all-electron PySCF's, by up to 0.6 eV, and some metals' were off by as large a share or more. A small shift whose initial- and final-state parts nearly cancel can be off by a larger one. A member with unlike atoms of an element gives the sort that its note names. Unless the quantity names an element, that atom can be of another element from one member to the next, as the one that binds comes first. Outside metals each face has its own zero, its vacuum level, so a change of binding energy between faces includes that of their potentials, and spectra wouldn't show it as it stands. Members can differ in their site and coverage, and their own records have the known errors."], "members": [{"member": "AcOH", "note": "1s of C in C2H3O2, bonded to 2 O and C; its own record has a doubt; its sort is unchecked against measurements. Its energy was slow to settle, as La₂O₃'s is without a hole too.", "r²SCAN": 292.58, "HSE06": 292.87, "PBEsol": 292.5}, {"member": "EtSH", "note": "1s of C in C2H5S, bonded to 2 H, C and S; its own record has a doubt; its sort is unchecked against measurements. Its energy was slow to settle, as La₂O₃'s is without a hole too.", "r²SCAN": 289.31, "HSE06": 289.34, "PBEsol": 289.29}, {"member": "HCOOH", "note": "1s of C in CHO2, bonded to H and 2 O; its own record has a doubt; its sort is unchecked against measurements. Its energy was slow to settle, as La₂O₃'s is without a hole too.", "r²SCAN": 292.55, "HSE06": 292.84, "PBEsol": 292.46}, {"member": "MeSO₃H", "note": "1s of C in CH3O3S, bonded to 3 H and S; its own record has a doubt; its sort is unchecked against measurements. Its energy was slow to settle, as La₂O₃'s is without a hole too.", "r²SCAN": 290.23, "HSE06": 290.32, "PBEsol": 290.14}, {"member": "aniline", "note": "1s of C in C6H6N, bonded to N and 2 C; its own record has a doubt; its sort is unchecked against measurements. Its energy was slow to settle, as La₂O₃'s is without a hole too.", "r²SCAN": 289.31, "HSE06": 289.46, "PBEsol": 289.32}], "agreement": {"margin": 0.1, "all methods": {"on_each_member's_sign": {"agree": 5, "disagree": 0}, "on_each_pair's_order": {"agree": 8, "disagree": 0, "too_close_to_tell": 2}}, "HSE06 against r²SCAN": {"on_each_member's_sign": {"agree": 5, "disagree": 0}, "on_each_pair's_order": {"agree": 8, "disagree": 0, "too_close_to_tell": 2}, "mean_difference": 0.17, "mean_absolute_difference_as_percent_of_the_mean_size": 0.1, "mean_absolute_difference_in_changes_between_members_as_percent_of_their_mean_size": 7.4}, "PBEsol against r²SCAN": {"on_each_member's_sign": {"agree": 5, "disagree": 0}, "on_each_pair's_order": {"agree": 8, "disagree": 0, "too_close_to_tell": 2}, "mean_difference": -0.054, "mean_absolute_difference_as_percent_of_the_mean_size": 0.0, "mean_absolute_difference_in_changes_between_members_as_percent_of_their_mean_size": 2.8}}}, {"quantity": "S 2p3/2 binding energy from the clean face's vacuum level, in eV", "methods_and_checks": ["Plane-wave PAW DFT in VASP 6.6.1, as the difference of total energies with and without a core hole, corrected on a surface for the hole's periodic images. Each functional takes the same structure, which r²SCAN+rVV10 in our DFT code relaxed, mostly from a learned potential's proposal. Each element's binding energies are tied to one measured line, so the functionals' agreement on their size shows little, and it's their changes between members that test them. The runs have a frozen core, and on our test molecules r²SCAN's 2p shifts of Al, Si, P and S were on average 6 to 7% larger than all-electron PySCF's, by up to 0.6 eV, and some metals' were off by as large a share or more. A small shift whose initial- and final-state parts nearly cancel can be off by a larger one. A member with unlike atoms of an element gives the sort that its note names. Unless the quantity names an element, that atom can be of another element from one member to the next, as the one that binds comes first. Outside metals each face has its own zero, its vacuum level, so a change of binding energy between faces includes that of their potentials, and spectra wouldn't show it as it stands. Members can differ in their site and coverage, and their own records have the known errors."], "members": [{"member": "EtSH", "note": "2p3/2 of S in C2H5S, bonded to C, and to 2 La of the surface; its own record has a doubt; its sort is unchecked against measurements. Its energy was slow to settle, as La₂O₃'s is without a hole too.", "r²SCAN": 165.02, "HSE06": 165.05, "PBEsol": 165.16}, {"member": "H₂S", "note": "2p3/2 of S in SH, bonded to H, and to 2 La of the surface; its own record has a doubt; its sort is unchecked against measurements. Its energy was slow to settle, as La₂O₃'s is without a hole too.", "r²SCAN": 165.32, "HSE06": 165.33, "PBEsol": 165.4}, {"member": "MeSO₃H", "note": "2p3/2 of S in CH3O3S, bonded to 3 O and C; its own record has a doubt; its sort is unchecked against measurements. Its energy was slow to settle, as La₂O₃'s is without a hole too.", "r²SCAN": 172.56, "HSE06": 172.77, "PBEsol": 172.18}], "agreement": {"margin": 0.1, "all methods": {"on_each_member's_sign": {"agree": 3, "disagree": 0}, "on_each_pair's_order": {"agree": 3, "disagree": 0}}, "HSE06 against r²SCAN": {"on_each_member's_sign": {"agree": 3, "disagree": 0}, "on_each_pair's_order": {"agree": 3, "disagree": 0}, "mean_difference": 0.0833, "mean_absolute_difference_as_percent_of_the_mean_size": 0.0, "mean_absolute_difference_in_changes_between_members_as_percent_of_their_mean_size": 2.7}, "PBEsol against r²SCAN": {"on_each_member's_sign": {"agree": 3, "disagree": 0}, "on_each_pair's_order": {"agree": 3, "disagree": 0}, "mean_difference": -0.0533, "mean_absolute_difference_as_percent_of_the_mean_size": 0.1, "mean_absolute_difference_in_changes_between_members_as_percent_of_their_mean_size": 6.9}}}]}